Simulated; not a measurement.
{"formula": "FeSc2PuO8", "space_group": "Cmmm", "property": "Bader charges", "method": {"name": "r²SCAN+U (U = 2.5 eV on Fe and 1 eV on Pu), with Bader's analysis of the density", "program": "our DFT code", "known_error": "In our tests on over 100 crystals, our DFT code's and VASP's mean charges of an element differed by 0.01 e in the median, and by about 0.3 e at most, in perchlorates, where our DFT code's match a calculation with all the electrons."}, "notes": ["Sites are numbered by element in the order of the structure's list, and are given only where an element's atoms differ by 0.05 e or more.", "A Bader charge is not an oxidation state: in a salt it's usually smaller, and in an alloy it also counts how the atoms share the space.", "Our own script averages the atoms' charges, and gives any maximum of the density on a bond between two like atoms of a non-metal or metalloid to those atoms.", "The values leave out spin–orbit coupling.", "The remaining notes are on the crystal's structure and ground state.", "In our tests on oxides, the gap in r²SCAN with a U missed measured ones by 0.5 eV on average, and was about as often too wide as too narrow.", "With spin–orbit coupling a gap in r²SCAN+U is usually too narrow, so it needn't be nearer the real one than the gap without.", "r²SCAN+U can choose the wrong magnetic order, or give one to a crystal that really has none."], "caution": "The crystal's structure or ground state is in some doubt; see the notes after the results.", "structure": {"cell": {"a": 6.587, "b": 6.871, "c": 6.424}, "sites": [["Fe", "2a", 0, 0, 0], ["Sc", "4l", 0, 0.5, 0.2327], ["Pu", "2d", 0, 0, 0.5], ["O", "4g", 0.2944, 0, 0], ["O", "4h", 0.2989, 0, 0.5], ["O", "8n", 0, 0.1888, 0.2587]], "relaxed_in": "r²SCAN+U (U = 2.5 eV on Fe and 1 eV on Pu)", "starting_structure": "a calculated one from the Alexandria database"}, "values": {"mean_charges_e": {"Fe": 1.97, "Sc": 2.12, "Pu": 2.8, "O": -1.13}, "charges_of_unlike_sites_e": {"O1": -1.27, "O2": -1.09, "O3": -1.08}, "mean_basin_volumes_Å3": {"Fe": 8.0, "Sc": 8.5, "Pu": 13.0, "O": 13.4}}, "ground_state": {"method": "r²SCAN+U", "program": "our DFT code", "energy_above_hull_meV_per_atom": 134, "magnetic_order": "antiferromagnetic"}, "notes_on_the_results": {"notes": ["The remaining notes are on the crystal's structure and ground state.", "The ground state's moments on plutonium are the spins alone, without the orbital moments that spin–orbit coupling brings. The real moments on plutonium, and their order, may be quite different, or they may vanish."]}, "run_times": {"this_property": ["Our DFT code, r²SCAN+U single point with Bader charges (24 atoms, 128 k-points, spin-polarised): 52 s on 16 vCPUs (Intel Xeon)."]}}